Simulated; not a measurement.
{"formula": "Zr3NiIr2Zn2Al", "space_group": "Amm2", "property": "electric field gradients and quadrupole couplings", "method": {"name": "r²SCAN", "program": "our DFT code", "known_error": "These runs use's own PAW data, which differ from the ground state's."}, "notes": ["The gradients are for atoms at rest. Vzz is the tensor's principal value of largest size. A coupling is the size of eQVzz/h, for the isotope's tabulated quadrupole moment Q (Stone, IAEA, INDC(NDS)-0833, 2021). A site's number counts its element's sites in the structure's order.", "Spin–orbit coupling is left out, which can move the gradients at and beside Ir. In our tests it moved some heavy elements' by next to nothing, and Bi's in Bi₂Se₃ by over half."], "caution": "Some of these results are doubtful; see the notes after them.", "structure": {"cell": {"a": 3.408, "b": 12.393, "c": 7.07}, "sites": [["Zr", "2a", 0, 0, 0], ["Zr", "4d", 0, 0.204, 0.4042], ["Ni", "2a", 0, 0, 0.5985], ["Ir", "4e", 0.5, 0.1635, 0.1078], ["Zn", "4e", 0.5, 0.126, 0.7265], ["Al", "2b", 0.5, 0, 0.3583]], "relaxed_in": "r²SCAN", "starting_structure": "a calculated one from the Open Quantum Materials Database"}, "values": {"sites": {"Zr1": {"Vzz_1e21_V_per_m2": 5.46, "asymmetry": 0.06, "isotope": "91Zr", "quadrupole_coupling_size_MHz": 23.2, "highest_NQR_line_MHz": 6.96}, "Zr2": {"Vzz_1e21_V_per_m2": 5.25, "asymmetry": 0.06, "isotope": "91Zr", "quadrupole_coupling_size_MHz": 22.3, "highest_NQR_line_MHz": 6.69}, "Ni": {"Vzz_1e21_V_per_m2": 2.63, "asymmetry": 0.7, "isotope": "61Ni", "quadrupole_coupling_size_MHz": 10.3, "highest_NQR_line_MHz": 5.55}, "Ir": {"Vzz_1e21_V_per_m2": 34.6, "asymmetry": 0.15, "Vzz_axis": "along a", "isotope": "191Ir", "quadrupole_coupling_size_MHz": 683, "highest_NQR_line_MHz": 343}, "Zn": {"Vzz_1e21_V_per_m2": 1.67, "asymmetry": 0.42, "isotope": "67Zn", "quadrupole_coupling_size_MHz": 4.91, "highest_NQR_line_MHz": 1.43}, "Al": {"Vzz_1e21_V_per_m2": 0.44, "asymmetry": 0.37, "isotope": "27Al", "quadrupole_coupling_size_MHz": 1.54, "highest_NQR_line_MHz": 0.451}}}, "ground_state": {"method": "r²SCAN", "program": "our DFT code", "energy_above_hull_meV_per_atom": 30, "magnetic_order": "none"}, "notes_on_the_results": {"notes": ["By Löwdin's projections in our DFT code, Ir's d orbitals hold 8.10 electrons, and dxy + dx²−y² − (dxz + dyz)/2 − dz² is +0.04, with z along the axis of Vzz. These counts move charge from anions to cations, so they compare only between sites with like neighbours, and to about 0.03 electron. A positive imbalance makes Vzz more positive, but uneven p orbitals, which aren't counted, often outweigh it.", "The gradient at Ir is less sure than the known error says.", "The gradient at Ni is less sure than the known error says. In our repeats of gradients over 0.3 × 10²¹ V/m² that passed our other checks, our DFT code's and VASP's sizes differed by over a quarter at 17 of 48 sites of Ni, against 4% of the sites of most other elements.", "At Zr1, Zr2, Ni, Zn and Al, a coarser mesh of k-points may change the gradient by up to a quarter, or by 0.04 × 10²¹ V/m² where it is small."]}, "run_times": {"this_property": ["Our DFT code, r²SCAN single point with electric field gradients (9 atoms, 2,688 k-points): 6.9 min on 4 vCPUs (Intel Xeon).", "Our DFT code, r²SCAN single point with electric field gradients on a coarser k-mesh as a check (9 atoms, 1,344 k-points): 78 s on 4 vCPUs (Intel Xeon).", "Our DFT code, r²SCAN single point (9 atoms, 600 k-points): 55 s on 4 vCPUs (AMD EPYC).", "Together these used 37 vCPU-minutes."]}}